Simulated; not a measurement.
{"formula": "ThBi", "space_group": "Pm-3m", "property": "surface energy and work function", "of": {"face": "(1 0 0)", "termination": "half a plane of Th, with Bi at 1.97 Å beneath it as cut"}, "method": {"name": "r²SCAN+rVV10 on a slab", "program": "dft", "known_error": "In our r²SCAN tests on four faces of Fe and Ni, work functions were 0.25 to 1.0 eV too low, and Fe's mean surface energy matched measurement; other magnets' are untested."}, "notes": ["The surface stress is rough: in our test on one face of a metal, it went from 0.8 to 1.9 N/m with the mesh and the thickness.", "The moments are sizes, for each element's outermost atoms, however deep those lie. Each is within a sphere whose radius is about 0.4 of its atom's shortest bond, so a change in that bond at the face changes the value by that alone.", "The cut leaves half of one plane on each side, and a face that ends in a whole plane can have very different values.", "The cut breaks 25.9 Th–Bi (3.41 Å) and 12.9 Th–Th (3.93 Å) bonds per nm², for the two new faces together.", "The slab is bare and stoichiometric. A learned potential (PET-OMat) chose its cut and starting positions, from which r²SCAN+rVV10 relaxed it. A reconstruction may have been missed, and no other thickness was tried.", "The values leave out spin–orbit coupling.", "The remaining notes are on the crystal's structure and ground state.", "A real form can lie above another if it is made at high pressure or temperature. DFT can also misrank two forms, as r²SCAN puts rutile above anatase, and hcp Co above bcc.", "r²SCAN+rVV10 can give a metal moments that are too large, or that the real one lacks, and can choose the wrong order."], "caution": "Some of these results are doubtful; see the notes after them.", "structure": {"cell": {"a": 3.933}, "sites": [["Th", "1a", 0, 0, 0], ["Bi", "1b", 0.5, 0.5, 0.5]], "relaxed_in": "r²SCAN+rVV10", "starting_structure": "a calculated one from the Materials Project", "slab": {"atoms": 16, "thickness_A": 15.7, "surface_cell": {"a": 3.93, "b": 7.87, "gamma": 90.0}}}, "values": {"surface_energy_J_per_m2": 1.3, "work_function_eV": 3.06, "tensile_surface_stress_averaged_over_directions_N_per_m": -1.5, "outer_atoms_move_out_from_slab_middle_A": {"Th": -0.66}, "moment_within_spheres_of_topmost_atoms_μB": {"Th": 0.38}, "their_moment_within_spheres_in_the_crystal_μB": {"Th": 0.38}}, "ground_state": {"method": "r²SCAN+rVV10", "program": "dft", "energy_above_hull_meV_per_atom": 77, "magnetic_order": "ferromagnetic", "kind_of_order_is_decided_in_this_method": false}, "notes_on_the_results": {"notes": ["Those differ slightly, which adds to the error of any difference between the runs, and can by itself fail a check.", "The slab was started in the crystal's magnetic order, and no other was tried, but the spins of some Th atoms near a face turned over.", "Another cut of this face gives 1.18 J/m².", "The remaining notes are on the crystal's structure and ground state.", "Another structure of this formula, one built by analogy with a form of CeBi, in space group Fm-3m, lies 60 meV per atom below the crystal.", "The magnetic order is undecided, since the lowest states are too close to rank with confidence."]}, "run_times": {"this_property": ["The learned potential PET-OMat, first guess at the structure, which DFT may not use (2 atoms): 9 s on 4 vCPUs (AMD EPYC).", "The learned potential PET-OMat, screening and relaxations of candidate slabs, 3 runs (at most 96 atoms): from 17 s (1 face) to 30 s (8 faces) on 16 vCPUs, summing to 72 s.", "r²SCAN+rVV10 relaxation in a fixed cell, with its SCF unconverged (12 atoms, 70 k-points, spin-polarised, cell with vacuum): 11 min on 4 vCPUs (AMD EPYC 9R45).", "r²SCAN+rVV10 relaxation in a fixed cell, with its SCF unconverged (16 atoms, 50 k-points, spin-polarised, cell with vacuum, 4 steps): 22 min on 16 vCPUs (Intel Xeon).", "r²SCAN+rVV10 relaxation in a fixed cell, 3 runs (spin-polarised, cell with vacuum): from 17 min (12 atoms, 70 k-points, 5 steps) to 56 min (28 atoms, 28 k-points, 7 steps) on 16 vCPUs, summing to 1.7 h.", "r²SCAN+rVV10 relaxation in a fixed cell (16 atoms, 50 k-points, spin-polarised, cell with vacuum, 3 steps): 14 min on 32 vCPUs (Intel Xeon).", "r²SCAN+rVV10 single point (12 atoms, 140 k-points, spin-polarised, cell with vacuum): 5 s on one H100 GPU.", "r²SCAN+rVV10 single point (2 atoms, 3,360 k-points, spin-polarised): 46 s on 4 vCPUs (AMD EPYC 9R45).", "r²SCAN+rVV10 single point, 7 runs (spin-polarised): from 15 s (4 atoms, 1,700 k-points) to 10 min (28 atoms, 60 k-points, cell with vacuum) on 16 vCPUs (Intel Xeon), summing to 24 min.", "r²SCAN+rVV10 relaxation in a fixed cell, 3 runs (spin-polarised, cell with vacuum): from 77 s (16 atoms, 49 k-points, 4 steps) to 9.8 min (28 atoms, 28 k-points, 5 steps) on 16 vCPUs (Intel Xeon), summing to 20 min.", "Together these used 54 vCPU-hours and 5 s of an H100.", "These runs were for 5 cuts of its faces together."]}}